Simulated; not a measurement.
{"formula": "BeTe", "space_group": "P6_3mc", "property": "point defect", "of": {"defect": "F on Te's site"}, "method": {"name": "r²SCAN supercell at one k-point, searched from several starting structures in PBEsol, corrected for its size, and set against HSE06's band edges", "program": "VASP 6.6.1, with our DFT code for the band edges and the permittivity, and pydefect 0.10.1 for the correction"}, "notes": ["Charges from +1 to −1 were calculated, in a supercell of 48 atoms whose images lie 10.3 Å apart. There, at one mean-value k-point, away from Γ, VASP relaxed eleven defect structures with PBEsol, and then, with r²SCAN, the best at each charge that the defect held. A relaxation stops, often at its first step in the second functional, once it is predicted to gain under 4 meV more in the first or 8 meV in the second, and that gain is counted. One that runs out of steps may have up to 50 meV left. The size correction (after Kumagai and Oba) uses a static permittivity of 7.9 to 8.3 by axis.", "F₂ is taken as no richer than at 1000 K and 1 bar, and all else is at 0 K.", "The remaining notes are on the crystal's structure and ground state.", "The gap in r²SCAN is typically 20 to 30% too narrow, by our tests.", "With spin–orbit coupling a gap in r²SCAN is usually too narrow, so it needn't be nearer the real one than the gap without."], "caution": "Some of these results are doubtful; see the notes after them.", "values": {"host_band_gap_eV": 2.92, "stable_charges": [1, 0, -1], "transition_levels": [{"charges": "+1/0", "above_valence_band_eV": 1.78, "below_conduction_band_eV": 1.13}, {"charges": "0/-1", "above_valence_band_eV": 1.84, "below_conduction_band_eV": 1.08}], "formation_energy_with_fermi_level_at_valence_band_top_eV": {"+1": 1.65, "0": 3.44, "-1": 5.28}, "formation_energy_with_fermi_level_in_mid_gap_eV": 3.11, "growth_for_these_energies": {"favours_the_defect": "most", "chemical_potentials_from_elements_at_0_K_eV": {"F": -5.25, "Te": -0.92}, "in_equilibrium_with": ["elemental Be", "solid BeF₂ from the Materials Project"]}, "unpaired_electrons": {"+1": 0, "0": 1, "-1": 0}, "capture_of_a_carrier": {"charge_before": 0, "captures": "hole", "zero_phonon_line_eV": 1.79, "relaxation_energy_eV": 0.44, "mean_phonon_energy_meV": 40, "huang_rhys_factor": 11.2, "classical_barrier_to_nonradiative_capture_eV": 1.01, "emission_peak_if_radiative_eV": 1.34, "emission_width_at_300_K_eV": 0.39}}, "structure": {"cell": {"a": 3.987, "c": 6.582}, "sites": [["Be", "2b", "1/3", "2/3", 0], ["Te", "2b", "1/3", "2/3", 0.3736]], "relaxed_in": "r²SCAN", "starting_structure": "a calculated one from the Materials Project"}, "ground_state": {"method": "r²SCAN", "program": "our DFT code", "energy_above_hull_meV_per_atom": 6, "magnetic_order": "none"}, "notes_on_the_results": {"notes": ["Aligned by the mean electrostatic potential, HSE06's valence-band top lies 0.28 eV below r²SCAN's, and its conduction-band bottom 0.07 eV above r²SCAN's, whose gap is 2.57 eV with the supercell's settings. These values leave out spin–orbit coupling, which narrows the ground state's gap by 0.29 eV. Unless it is said below, a deep level stays put while those edges move, so its depth changes by that edge's shift.", "At a charge of +1, it has 2 Be at 1.63 Å, where Te had 4 Be at 2.45 Å (of which 2 Be are now 3.64 to 3.76 Å away), and lies 1.0 Å off the site. At a charge of 0, with one unpaired electron and 59% of the atoms' spin on two Be, it has 2 Be at 1.60 Å, where Te had 4 Be at 2.45 Å (of which 2 Be are now 3.41 Å away), and lies 1.1 Å off the site. At a charge of −1, it has 2 Be at 1.60 Å, where Te had 4 Be at 2.45 Å (of which 2 Be are now 3.05 to 3.18 Å away), and lies 1.2 Å off the site, and one Be atom has moved 1.4 Å off its site.", "At a charge of 0 the defect can capture a hole from the valence-band top, which frees 1.79 eV. The atoms then move, by 2.2 amu^½ Å in mass-weighted distance, and give 0.44 eV to phonons, so the emission peaks at 1.34 eV. Of that relaxation, 0.06 eV is the correction for the cell's size, mostly for the ions' polarisation beyond it. The motion and its forces are only those within the cell. By the forces that set off that motion, the phonons' mean energy is 40 meV, and so the Huang–Rhys factor is 11. That makes the band 0.31 eV wide at half its height in the cold, and 0.39 eV at 300 K. The two states' parabolas cross 1.0 eV up, which is the classical barrier to capture without light. Any error in HSE06's gap passes into these energies. Stiff modes rule the phonons' mean energy, so the Huang–Rhys factor is a lower bound. In our tests in GaN, this method's emission peaks were 0.15 to 0.9 eV too low.", "The charge 0 is stable by only 0.03 eV, which is within this method's error, so it may not be stable at all. Only the nearest neighbours are listed, so longer bonds may be left out. HSE06 often makes so wide a gap too narrow, by a few tenths of an eV or, in the widest, by over 2 eV, so levels may lie further from one edge or both than is given, and one just inside the true gap may be missed. The edges' error also passes into the formation energies of charged states, and of those with a shallow or localised carrier.", "The remaining notes are on the crystal's structure and ground state.", "The crystal lies 6 meV per atom above another structure of this formula, one from the Materials Project in space group F-43m."], "on_the_method": {"known_error": "Twenty donors' levels were 0.15 eV from measured ones on average, but the seven deeper than 0.1 eV were 0.4 off and the worst 1.4; formation energies were 0.5 eV off for Schottky and Frenkel pairs, nearly all in halides, and a like calculation of neutral oxygen vacancies was 0.8 eV off."}}, "run_times": {"this_property": ["Our DFT code, r²SCAN single point (4 atoms, 144 k-points): 3 s on 4 vCPUs (AMD EPYC).", "Our DFT code, HSE06 single point (4 atoms, 144 k-points): 9 s on 16 vCPUs (AMD EPYC).", "Our DFT code, r²SCAN single point with band energies (4 atoms, 320 k-points, bands at 4 k-points): 8 s on 4 vCPUs (AMD EPYC).", "Our DFT code, r²SCAN DFPT Γ-point phonons, permittivity and Born charges with their ground state (4 atoms, 144 k-points, 600-point k-mesh for the density and further k-points of its own for the field's response): 31 s on 4 vCPUs (AMD EPYC).", "pydefect, finite-size charge corrections, 12 runs: 2 to 3 s each on 4 vCPUs (AMD EPYC), summing to 29 s.", "Its runs, timed or not, include those on the perfect crystal, and any on an element, but not those behind its hull of competing phases."]}}